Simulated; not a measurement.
{"formula": "Ba3PaTi2O9", "space_group": "P-3m1", "property": "orbital make-up of the electronic states", "method": {"name": "r²SCAN, with Löwdin's projections of the states", "program": "our DFT code", "known_error": "In our tests on 61 crystals, our DFT code and VASP agreed within 0.05 eV on a centre and 1 point on a share nine times in ten, but another choice of orbitals often changes a share by 10 to 60% of itself, and typically moves a centre by 0.1 eV, or by 0.3 for an early metal's d and 0.7 for a metal's p."}, "notes": ["Our DFT code projects the states on free atoms' orbitals, made orthogonal by Löwdin's method, and our own script averages over energy, so counts and shares are approximate.", "A shell's centre is the mean energy of the middle 80% of its filled states, over all its element's atoms, and its marks are the means around their 10% and 90% points. Its count includes its share of the bonds, so a formally empty shell has one too.", "What a shell has below the lowest energy that is counted, as in the 2s bands of N, O and F, is left out, so its count can be short.", "Energies are from the Fermi level, and states are counted down to −12 eV, or −17 for Ba 5p. A shell may have gaps between its marks, so its centre is a mean and needn't be a level. Weight in a distant band can pull a mark far out, and the centre too.", "In reality the 5f states of Pa are much changed by spin–orbit coupling and by correlation, which are left out, so their figures are only a rough guide.", "Densities of states are of both spins, and are converged to about 5%, except beside narrow peaks and in dips. Those at the Fermi level are averaged over about 0.1 eV, so beside a steep edge they take in its tail.", "The rest of the states lies in shells that aren't named, such as most elements' outer s, or in no orbital, as between the atoms. Most metals' empty p shells aren't projected on, so their neighbours' counts and shares take in part of that weight.", "The empty d shell of Ba is projected on for the shares, and not for the counts.", "The d shells of Ba and Pa are wide enough to take in part of the neighbours' states, so their weight in the filled states and at the Fermi level can be too high.", "These states are calculated without spin–orbit coupling, which would split Ba 5p.", "The remaining notes are on the crystal's structure and ground state.", "Few compounds of Pa have been made, so a missing competing phase is likelier than usual.", "Without a U, r²SCAN can turn an insulating oxide or halide with moments into a metal.", "r²SCAN can give a metal moments that are too large, or that the real one lacks, and can choose the wrong order."], "caution": "The crystal's structure or ground state is in some doubt; see the notes after the results.", "structure": {"cell": {"a": 5.84, "c": 7.218}, "sites": [["Ba", "1a", 0, 0, 0], ["Ba", "2d", "1/3", "2/3", 0.3188], ["Pa", "1b", 0, 0, 0.5], ["Ti", "2d", "1/3", "2/3", 0.8504], ["O", "3e", 0.5, 0, 0], ["O", "6i", 0.1728, 0.8272, 0.678]], "relaxed_in": "r²SCAN", "starting_structure": "a calculated one from the Alexandria database"}, "values": {"filled_shells": {"Ba 5p": {"electrons_per_atom": 5.9, "centre_eV": -13.73, "lower_mark_eV": -14.0, "upper_mark_eV": -12.5}, "Pa 6d": {"electrons_per_atom": 1.7, "centre_eV": -5.91, "lower_mark_eV": -6.9, "upper_mark_eV": -4.6}, "Pa 5f": {"electrons_per_atom": 1.6, "centre_eV": -4.83, "lower_mark_eV": -5.9, "upper_mark_eV": -3.6}, "Ti 3d": {"electrons_per_atom": 2.1, "centre_eV": -4.86, "lower_mark_eV": -6.6, "upper_mark_eV": -0.1}, "O 2p": {"electrons_per_atom": 4.9, "centre_eV": -5.0, "lower_mark_eV": -6.5, "upper_mark_eV": -3.6}}, "states_at_the_fermi_level_per_eV_per_atom": 0.24, "mean_states_per_eV_per_atom_in_ranges_from_the_fermi_level": {"−1.5 to 0 eV": 0.044, "−0.3 to 0 eV": 0.22, "0 to 0.3 eV": 0.2, "0 to 1.5 eV": 0.61}, "shares_at_the_fermi_level_percent": {"Ti 3d": 81, "Pa 5f": 7, "O 2p": 5, "Ba 5d": 3, "Pa 6d": 3, "the rest": 1}, "states_at_the_fermi_level_per_eV_per_atom_of_its_element": {"Ba 5d": 0.034, "Pa 6d": 0.091, "Pa 5f": 0.26, "Ti 3d": 1.44, "O 2p": 0.019}}, "ground_state": {"method": "r²SCAN", "program": "our DFT code", "energy_above_hull_meV_per_atom": 0, "magnetic_order": "ferromagnetic", "kind_of_order_is_decided_in_this_method": false}, "notes_on_the_results": {"notes": ["Within 1.5 eV of the Fermi level the density of states, per eV and atom and averaged over about 0.1 eV, is highest (1.23) at the upper end of that range. Unaveraged, it is under 0.002, as in a gap or a very light band, from about −3.12 to −0.32 eV.", "The remaining notes are on the crystal's structure and ground state.", "The magnetic order is undecided, since the lowest states are too close to rank with confidence.", "The Ti ions lie on a symmetry axis and, by a rough count from the net moment, may have their d level partly filled, and no run started from a Jahn–Teller distortion that alternates from ion to ion. So r²SCAN could have missed a gap that needs such a distortion, or an order of the orbitals or charges.", "The ground state's Fermi level lies about 0.3 eV above a gap of about 2.8 eV, with 1 electron between them for every 15 atoms."]}, "run_times": {"this_property": ["Our DFT code, r²SCAN single point with density of states, 2 runs (15 atoms, 245 k-points, 1,521-point k-mesh for the density of states, spin-polarised): 60 s each on 16 vCPUs (Intel Xeon).", "Of these, the runs added for the analysis of the shells (methods run: r²SCAN) used 16 vCPU-minutes.", "Of these, the runs added for the analysis of the Fermi level (methods run: r²SCAN) used 16 vCPU-minutes.", "A calculation may also rest on runs that weren't added for it."]}}